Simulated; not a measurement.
{"formula": "La3Ni", "space_group": "Pnma", "property": "electric field gradients and quadrupole couplings", "method": {"name": "r²SCAN", "program": "our DFT code", "known_error": "In our tests on 74 crystals, none a known magnet or with a U, 83 quadrupole couplings lay typically 10% from the measured ones, but small ones can be far off, and in four salts with nearly degenerate d orbitals Fe's Mössbauer splittings were mostly 1.6 to 3 times too large."}, "notes": ["The gradients are for atoms at rest. Vzz is the tensor's principal value of largest size. A coupling is the size of eQVzz/h, for the isotope's tabulated quadrupole moment Q (Stone, IAEA, INDC(NDS)-0833, 2021). A site's number counts its element's sites in the structure's order.", "The gradient at Ni is less sure than the known error says. In our repeats of gradients over 0.3 × 10²¹ V/m² that passed our other checks, our DFT code's and VASP's sizes differed by over a quarter at 17 of 48 sites of Ni and 12 of 44 of Ir, against 4% of all others.", "The gradients are those of the magnetic state, whose order, uneven filling of the orbitals or slight distortion can give a site a gradient or an asymmetry that the structure's symmetry forbids. Where it makes a site's atoms differ, the largest is given. An NQR line leaves out the hyperfine field of that order, which would split it."], "caution": "Some of these results are doubtful; see the notes after them.", "values": {"sites": {"La1": {"Vzz_1e21_V_per_m2": -7.65, "asymmetry": 0.16, "Vzz_axis": "towards a neighbouring Ni", "isotope": "139La", "quadrupole_coupling_size_MHz": 38.1, "highest_NQR_line_MHz": 8.14}, "La2": {"Vzz_1e21_V_per_m2": 3.85, "asymmetry": 0.89, "Vzz_axis": "at 57° to its shortest bond (to Ni)", "isotope": "139La", "quadrupole_coupling_size_MHz": 19.2, "highest_NQR_line_MHz": 3.76}, "Ni": {"Vzz_1e21_V_per_m2": 6.47, "asymmetry": 0.11, "isotope": "61Ni", "quadrupole_coupling_size_MHz": 25.3, "highest_NQR_line_MHz": 12.7}}}, "structure": {"cell": {"a": 7.104, "b": 10.273, "c": 6.686}, "sites": [["La", "4c", 0.0429, 0.25, 0.1433], ["La", "8d", 0.1615, 0.0695, 0.6754], ["Ni", "4c", 0.379, 0.25, 0.9331]], "relaxed_in": "r²SCAN", "starting_structure": "a calculated one from the Materials Project"}, "ground_state": {"method": "r²SCAN", "program": "our DFT code", "energy_above_hull_meV_per_atom": 0, "magnetic_order": "ferromagnetic", "kind_of_order_is_decided_in_this_method": false}, "notes_on_the_results": {"notes": ["At Ni, a coarser mesh of k-points may change the gradient by up to a quarter, or by 0.04 × 10²¹ V/m² where it is small.", "Where the asymmetry is near 1, Vzz's sign and axis say little.", "The remaining notes are on the crystal's structure and ground state.", "The magnetic order is undecided, since the lowest states are too close to rank with confidence. DFT often gives a metal weak moments that the real one lacks, so this one's may not be real."]}, "run_times": {"this_property": ["Our DFT code, r²SCAN single point with electric field gradients, 2 runs (16 atoms, spin-polarised): 2.1 min (200 k-points) and 2.3 min (392 k-points) on 16 vCPUs."]}}